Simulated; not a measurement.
{"property": "formation energy and charge levels of a defect in a 2D semiconductor or insulator", "host": "monolayer MoS₂ (2H)", "formula": "MoS2", "defect": "Tl on a site of Mo", "symbol": "Tl_Mo", "series": ["Atoms on a site of Mo, in monolayer MoS₂, with what is put in changing", "Monolayers with Tl on the site of a cation, with the host changing"], "method": "Plane-wave PAW DFT in our DFT code, on a free-standing monolayer that repeats only in its plane, with no symmetry and no vibrations. r²SCAN+rVV10 made 69 rough relaxations in a cell of 48 sites at one k-point, from different sites, remade bonds, random moves and net spins, and from the lowest neutral shapes among 120 relaxations in a learned potential. The search had no starts from the learned potential PET-MAD. In 3,051 other cases its starts gave a neutral form over 0.1 eV (4% of a typical gap) below the other first starts' in 1.0%, and such a form of another defect in 2.4%. That test covered only neutral states. r²SCAN+rVV10 relaxed the lowest few at each charge in the main cell of 108 sites at Γ, and HSE06, which has no dispersion here, relaxed the lowest few of those, and each charge's shape at the next. r²SCAN+rVV10 also tried HSE06's lowest. rev-vdW-DF2 relaxed only r²SCAN+rVV10's lowest, or failing that HSE06's. Each of these three functionals has its own lattice, which is held. Forces were brought under 0.025 eV/Å. The charges from −2 to +2 were tried. The screened hybrid is a single point on HSE06's structure. It is r²SCAN with a share of exact exchange that follows the sheet's calculated screening, from 6% at short range to 100% at long range. Spin–orbit coupling is only in the values that name it, which are single points with any moment along the normal. Each listed charge's lowest state in the main cell was tested by our DFT code's search for lower electronic states. A charged cell is corrected to a lone defect by our own form of the dielectric-slab correction (after Komsa and others, Phys. Rev. X 4, 031044), with r²SCAN+rVV10's static polarisabilities and the far atoms' potentials.", "lab_check_and_known_error": "This kind missed its lab check for levels, sites and ionisation energies, and passed it for the type of doping. The levels were measured by tunnelling in Mo and W dichalcogenides on substrates, while these sheets are free, and are themselves uncertain by 0.1 to 0.35 eV. With spin–orbit shifts added, HSE06's one-electron levels missed 21 measured depths by 0.30 eV on average (14% of the gap, against a mark of 10%), mostly by being shallower, and ordered 87% of clearly different pairs rightly. Its charge transition levels missed 12 by 0.29 eV (15%), the screened hybrid's by 0.27 (14%), and both ordered only 55% rightly. HSE06 had the measured type of doping in 24 of 26 cases, and the site, shape or spin in 10 of 14, some of them measured on thicker crystals, and two hosts' ionisation energies missed by 3% on average. Before doubtful measurements were set aside those were 25 of 29, 10 of 15 and, for three hosts, 6%. No formation energy was checked against a measurement. In r²SCAN+rVV10, and mostly in Mo and W dichalcogenides, a cell about twice as large moved formation energies and levels by 0.02 eV on average (under 1% of the mean energy or gap), though a shallow carrier's can move by 0.2. In that functional VASP repeated 49 formation energies to 0.02 eV on average (0.7% of their mean size), and 99 levels to under 0.01 eV (0.3% of the gap). In 59 cases from across this kind, a search with three times the starts found an HSE06 state that was over 0.1 eV lower (4% of a typical gap) at 10 of 195 charges, by up to 0.85 eV, though at none in a Mo or W dichalcogenide.", "definitions": "A defect counts as named while its guests stay near their sites and no other atom leaves its own by most of a bond. Other defects of the same atoms, such as swaps, weren't searched in full. Charge transition levels are thermodynamic, between the lowest shapes and spins found at each charge, and include the weakly screened energy of charging a sheet in vacuum. Of the band gaps, only the screened hybrid's and G₀W₀'s have that energy too, so a level just beyond another method's edge (a negative depth) can be inside a free sheet's gap. The screened hybrid's depths can be a few tenths of an eV too large, as its gap is mostly wider than G₀W₀'s and lacks spin–orbit coupling. A substrate or a dielectric would narrow the gap, and make donors and acceptors shallower. A carrier spreads over the cell if its mean weight on the outer half of the atoms is over 60% of that on all. A charge that is only such a carrier isn't counted, and a method that doesn't hold a charge has no value for its levels. A defect that is positive at mid-gap acts as a donor, and one that is negative as an acceptor, while a neutral one may still be a deep trap. There two charges are given where a level lies within 0.1 eV, and a neutral defect's spread carrier counts as given up. The screening length is 2π times the in-plane polarisability. One-electron levels are Kohn–Sham eigenvalues above that method's valence band, aligned by the far atoms with no charge correction. They're among the ten bands on either side of the last filled one, less those that spread over the cell. Without spin or spin–orbit coupling each holds two electrons. HSE06's solid reservoirs have r²SCAN+rVV10's cells, which are scaled to its own minimum unless they hold layers, chains or molecules. In a limit that is rich in one of the host's elements, the monolayer sets the other's, and no further compound is considered. A method in which the monolayer is unstable against its elements has no such limits. Heights count from the bent sheet, and nearest atoms are in Å from the defect's middle, with z along the normal. Moments are Hirshfeld's. A small v is a vacancy.", "notes": ["Tl_Mo(+1) has another spin within 0.05 eV in HSE06, so its spin is undecided.", "Tl_Mo(0) has another spin within 0.05 eV in HSE06, so its spin is undecided.", "Tl_Mo(-1) is counted, in r²SCAN+rVV10 and the runs that start from it, with a net spin of 0 μB.", "Tl_Mo(-1) has another spin within 0.05 eV in HSE06, so its spin is undecided.", "In HSE06 the level to the charge +2 lies well inside the valence band, and isn't listed.", "In the screened hybrid the charge -2 is stable over less than 0.15 eV, which is within the method's error."], "host_values": {"lattice_constants_Å": {"HSE06": [3.15], "r²SCAN+rVV10": [3.172], "rev-vdW-DF2": [3.17]}, "bonds_in_HSE06_Å": {"Mo–S": [2.39]}, "band_gap_eV": {"HSE06": 2.22, "screened hybrid": 2.75, "r²SCAN+rVV10": 1.77, "rev-vdW-DF2": 1.73, "r²SCAN+rVV10 with spin–orbit coupling": 1.73, "G₀W₀ from r²SCAN, on HSE06's structure": 2.49}, "valence_band_from_the_vacuum_eV": {"HSE06": -6.38, "screened hybrid": -6.66, "r²SCAN+rVV10": -6.16, "rev-vdW-DF2": -6.16, "r²SCAN+rVV10 with spin–orbit coupling": -6.12}, "static_screening_length_in_r²SCAN+rVV10_Å": 42.2, "formation_energy_eV_per_formula_unit": {"HSE06": -2.92, "r²SCAN+rVV10": -2.78, "rev-vdW-DF2": -2.68}}, "formation_energy_when_neutral_eV": {"from hcp Tl and bcc Mo": {"HSE06": 7.59, "r²SCAN+rVV10": 7.05, "rev-vdW-DF2": 7.2}, "on the two limits": "They are lower bounds, since a guest's own compounds with the host's elements may form first, which can raise them by several eV.", "Mo-rich, with Tl from hcp Tl": {"HSE06": 7.59, "r²SCAN+rVV10": 7.05, "rev-vdW-DF2": 7.2}, "S-rich, with Tl from hcp Tl": {"HSE06": 4.67, "r²SCAN+rVV10": 4.27, "rev-vdW-DF2": 4.52}}, "charge_with_the_Fermi_level_at_mid_gap": {"HSE06": "0", "screened hybrid": "0", "r²SCAN+rVV10": "0", "rev-vdW-DF2": "0"}, "charges_stable_within_the_gap": {"HSE06": [1, 0, -1], "screened hybrid": [1, 0, -1, -2]}, "charge_transition_levels": [{"transition": "(+1/0)", "from_the_vacuum_eV": {"HSE06": -6.16, "screened hybrid": -6.15, "r²SCAN+rVV10": -6.14, "rev-vdW-DF2": -6.05, "r²SCAN+rVV10 with spin–orbit coupling": -6.13}, "above_the_valence_band_eV": {"HSE06": 0.21, "screened hybrid": 0.51, "r²SCAN+rVV10": 0.02, "rev-vdW-DF2": 0.11, "r²SCAN+rVV10 with spin–orbit coupling": 0.0}, "below_the_conduction_band_eV": {"HSE06": 2.01, "screened hybrid": 2.24, "r²SCAN+rVV10": 1.75, "rev-vdW-DF2": 1.62, "r²SCAN+rVV10 with spin–orbit coupling": 1.73}}, {"transition": "(0/-1)", "caution": "Some of these results are doubtful; see the notes after them.", "from_the_vacuum_eV": {"HSE06": -4.93, "screened hybrid": -4.93, "r²SCAN+rVV10": -4.96, "rev-vdW-DF2": -5.08, "r²SCAN+rVV10 with spin–orbit coupling": -4.96}, "above_the_valence_band_eV": {"HSE06": 1.45, "screened hybrid": 1.73, "r²SCAN+rVV10": 1.2, "rev-vdW-DF2": 1.08, "r²SCAN+rVV10 with spin–orbit coupling": 1.16}, "below_the_conduction_band_eV": {"HSE06": 0.78, "screened hybrid": 1.02, "r²SCAN+rVV10": 0.57, "rev-vdW-DF2": 0.64, "r²SCAN+rVV10 with spin–orbit coupling": 0.56}, "notes_on_the_results": {"caution": ["At the charge -1, r²SCAN+rVV10 has another shape or spin than HSE06, and rev-vdW-DF2 starts from that."]}}, {"transition": "(-1/-2)", "caution": "Some of these results are doubtful; see the notes after them.", "from_the_vacuum_eV": {"HSE06": -4.05, "screened hybrid": -4.05, "r²SCAN+rVV10": -4.09, "rev-vdW-DF2": -4.17, "r²SCAN+rVV10 with spin–orbit coupling": -4.08}, "above_the_valence_band_eV": {"HSE06": 2.33, "screened hybrid": 2.61, "r²SCAN+rVV10": 2.07, "rev-vdW-DF2": 1.99, "r²SCAN+rVV10 with spin–orbit coupling": 2.04}, "below_the_conduction_band_eV": {"HSE06": -0.1, "screened hybrid": 0.14, "r²SCAN+rVV10": -0.3, "rev-vdW-DF2": -0.27, "r²SCAN+rVV10 with spin–orbit coupling": -0.31}, "notes_on_the_results": {"caution": ["At the charge -1, r²SCAN+rVV10 has another shape or spin than HSE06, and rev-vdW-DF2 starts from that."]}}], "agreement_of_the_methods": "HSE06, r²SCAN+rVV10 and rev-vdW-DF2 agree on the sign of the formation energy from the elements, and span 0.54 eV, or 7% of the largest. HSE06, screened hybrid, r²SCAN+rVV10 and rev-vdW-DF2 agree on its charge at mid-gap. From the vacuum, the 4 functionals' (+1/0) levels span 0.11 eV, or 5% of HSE06's gap. From the vacuum, the 4 functionals' (0/-1) levels span 0.15 eV, or 7% of HSE06's gap. From the vacuum, the 4 functionals' (-1/-2) levels span 0.12 eV, or 5% of HSE06's gap.", "states": [{"charge": 1, "method": "HSE06", "net_spin_μB": 2, "structure": "One Tl lies on a site of Mo, with 6 S at 2.60 (×2) and 2.63 (×4) Å and 6 Mo at 3.24 (×2), 3.29 (×3) and 3.31 Å.", "largest_moments_μB": ["Mo 0.43", "Mo 0.43", "Mo 0.35", "Mo 0.35", "Tl 0.07", "Mo 0.05", "Mo 0.05"], "Bader_charges_e": ["Tl +0.92"], "one_electron_levels_in_the_gap_eV": {"HSE06": ["0.15: up, filled, 65% on Mo, 34% on S", "0.19: up, filled, 65% on Mo, 32% on S", "0.87: up, empty, 64% on Mo, 31% on S", "1.90: up, empty, 73% on Mo, 26% on S", "2.17: up, empty, 48% on S, 42% on Mo, 10% on Tl", "0.91: down, empty, 60% on Mo, 36% on S", "1.17: down, empty, 63% on Mo, 34% on S", "1.42: down, empty, 69% on Mo, 25% on S, 6% on Tl"], "r²SCAN+rVV10 with spin–orbit coupling": ["0.11: filled", "0.20: filled", "0.42: empty", "0.47: empty", "0.69: empty", "0.87: empty", "1.43: empty", "1.64: empty", "1.72: empty"]}, "charge_correction_eV": 0.74, "nearest_atoms": ["Tl 0.00 0.00 -0.02", "S 1.77 -1.02 1.60", "S 1.78 -1.03 -1.61", "S 0.05 2.09 -1.61", "S -1.79 -1.09 -1.61", "S -1.78 -1.08 1.60", "S 0.05 2.08 1.60", "Mo -1.53 2.86 0.00", "Mo -3.24 -0.10 0.00", "Mo 1.68 -2.83 0.00", "Mo 3.29 -0.04 0.00", "Mo 1.65 2.86 0.00", "Mo -1.65 -2.86 0.00"], "next_states_found": [{"higher_by_eV": {"HSE06": 0.0}, "net_spin_μB": 0, "structure": "One Tl lies on a site of Mo, with 6 S at 2.60 (×2) and 2.63 (×4) Å and 6 Mo at 3.24 (×2) and 3.29 (×4) Å. Its moments are opposed (a broken-symmetry state), so this isn't a true gap between multiplets."}, {"higher_by_eV": {"HSE06": 0.24}, "net_spin_μB": 0, "structure": "One Tl lies 1.62 Å along the normal and 0.09 Å sideways from a site of Mo, with 3 S at 2.39 (×2) and 2.44 Å and 2 Mo at 3.52 Å. From it, that site's other neighbours are 3 S at 3.26 (×2) and 3.82 Å. The sheet bends by 0.2 Å across the cell."}]}, {"charge": 0, "method": "HSE06", "net_spin_μB": 3, "structure": "One Tl lies on a site of Mo, with 6 S at 2.61 Å and 6 Mo at 3.28 Å.", "largest_moments_μB": ["Mo 0.40", "Mo 0.40", "Mo 0.40", "Mo 0.40", "Mo 0.40", "Mo 0.40", "Tl 0.12"], "Bader_charges_e": ["Tl +0.95"], "one_electron_levels_in_the_gap_eV": {"HSE06": ["0.26 (×2): up, filled, 62% on Mo, 36% on S", "0.34: up, filled, 68% on Mo, 27% on S, 5% on Tl", "1.88: up, empty, 73% on Mo, 27% on S", "1.38 (×2): down, empty, 62% on Mo, 36% on S", "1.60: down, empty, 71% on Mo, 23% on S, 6% on Tl"], "r²SCAN+rVV10 with spin–orbit coupling": ["0.19: filled", "0.29: filled", "0.32: filled", "0.84: empty", "0.91: empty", "1.04: empty", "1.45: empty"]}, "nearest_atoms": ["Tl 0.00 0.00 -0.01", "S 0.00 2.06 1.60", "S -1.79 -1.03 1.60", "S 0.00 2.07 -1.61", "S 1.78 -1.03 1.60", "S 1.79 -1.03 -1.61", "S -1.79 -1.03 -1.61", "Mo 3.28 -0.04 0.00", "Mo 1.68 -2.82 0.00", "Mo 1.60 2.87 0.00", "Mo -1.60 2.87 0.00", "Mo -3.29 -0.05 0.00", "Mo -1.68 -2.82 0.00"], "next_states_found": [{"higher_by_eV": {"HSE06": 0.03}, "net_spin_μB": 1, "structure": "One Tl lies on a site of Mo, with 6 S at 2.61 Å and 6 Mo at 3.28 Å. Its moments are opposed (a broken-symmetry state), so this isn't a true gap between multiplets."}]}, {"charge": -1, "method": "HSE06", "net_spin_μB": 2, "structure": "One Tl lies on a site of Mo, with 6 S at 2.60 (×4) and 2.63 (×2) Å and 6 Mo at 3.27 (×2) and 3.29 (×4) Å.", "largest_moments_μB": ["Mo 0.45", "Mo 0.45", "Mo 0.34", "Mo 0.34", "Tl 0.08", "Mo 0.07", "Mo 0.07"], "Bader_charges_e": ["Tl +0.97"], "one_electron_levels_in_the_gap_eV": {"HSE06": ["0.41: up, filled, 60% on Mo, 38% on S", "0.44: up, filled, 64% on Mo, 33% on S", "0.75: up, filled, 67% on Mo, 30% on S", "2.06: up, empty, 71% on Mo, 28% on S", "0.03: down, filled, 88% on S, 8% on Mo, 5% on Tl", "0.79: down, filled, 63% on Mo, 34% on S", "1.54: down, empty, 61% on Mo, 37% on S", "1.62: down, empty, 70% on Mo, 25% on S, 5% on Tl"], "r²SCAN+rVV10 with spin–orbit coupling": ["0.45 (×2): filled", "0.70 (×2): filled", "1.05 (×2): empty"]}, "charge_correction_eV": 0.77, "nearest_atoms": ["Tl 0.00 0.00 0.00", "S 0.02 2.05 1.60", "S 1.78 -1.01 1.60", "S 0.02 2.05 -1.60", "S 1.78 -1.01 -1.60", "S -1.81 -1.04 -1.60", "S -1.81 -1.04 1.61", "Mo -1.57 2.87 0.00", "Mo 1.70 -2.79 0.00", "Mo 3.29 0.02 0.00", "Mo 1.66 2.84 0.00", "Mo -1.70 -2.82 0.00", "Mo -3.29 -0.06 0.00"], "next_states_found": [{"higher_by_eV": {"HSE06": 0.01}, "net_spin_μB": 0, "structure": "One Tl lies on a site of Mo, with 6 S at 2.60 (×4) and 2.63 (×2) Å and 6 Mo at 3.27 (×4) and 3.29 (×2) Å. Its moments are opposed (a broken-symmetry state), so this isn't a true gap between multiplets."}]}, {"charge": -2, "method": "HSE06", "net_spin_μB": 1, "structure": "One Tl lies on a site of Mo, with 6 S at 2.58 (×2) and 2.62 (×4) Å and 6 Mo at 3.28 (×4) and 3.31 (×2) Å.", "largest_moments_μB": ["Mo 0.40", "Mo 0.40", "Mo 0.08", "Mo 0.06", "Mo 0.06", "Mo -0.06", "Mo -0.06"], "Bader_charges_e": ["Tl +0.99"], "one_electron_levels_in_the_gap_eV": {"HSE06": ["0.05: up, filled, 87% on S, 8% on Mo, 5% on Tl", "0.14: up, filled, 88% on S, 8% on Mo, 5% on Tl", "0.59: up, filled, 60% on Mo, 37% on S", "0.81: up, filled, 62% on Mo, 35% on S", "1.00: up, filled, 67% on Mo, 28% on S", "2.22: up, empty, 71% on Mo, 28% on S", "0.07: down, filled, 87% on S, 8% on Mo, 5% on Tl", "0.18: down, filled, 88% on S, 8% on Mo, 5% on Tl", "0.90: down, filled, 61% on Mo, 37% on S", "0.96: down, filled, 65% on Mo, 31% on S", "1.70: down, empty, 66% on Mo, 30% on S"], "r²SCAN+rVV10 with spin–orbit coupling": ["0.07 (×2): filled", "0.17 (×2): filled", "0.57: filled", "0.79: filled", "0.84: filled", "0.92 (×2): filled", "1.19: empty"]}, "charge_correction_eV": 3.07, "nearest_atoms": ["Tl 0.00 0.00 -0.01", "S 1.75 -1.01 1.59", "S 1.75 -1.01 -1.60", "S -1.78 -1.06 1.59", "S 0.02 2.07 1.59", "S 0.03 2.08 -1.60", "S -1.79 -1.06 -1.60", "Mo 1.65 -2.83 0.00", "Mo 3.28 -0.01 0.00", "Mo -1.56 2.88 0.00", "Mo -3.28 -0.09 -0.01", "Mo 1.65 2.87 0.00", "Mo -1.66 -2.87 0.00"]}], "lowest_neutral_shapes_of_the_search": [{"method": "r²SCAN+rVV10, roughly, in the small cell", "above_the_lowest_eV": 0.0, "net_spin_μB": 3, "structure": "One Tl lies on a site of Mo, with 6 S at 2.62 (×5) and 2.63 Å and 6 Mo at 3.27 (×4) and 3.29 (×2) Å."}, {"method": "r²SCAN+rVV10, roughly, in the small cell", "above_the_lowest_eV": 2.1, "net_spin_μB": 1, "structure": "One Tl lies 0.14 Å along the normal and 0.69 Å sideways from a site of Mo, with 6 S at 2.51 (×2), 2.58 (×2), 2.65 and 2.72 Å and 4 Mo at 2.75 (×2), 3.37 and 3.43 Å. Of the host's atoms, these have drawn together: S–S from 3.11 to 2.15 Å."}], "run_times": ["r²SCAN+rVV10 single point in our DFT code (48 atoms): 16 s on 4 vCPUs (AMD EPYC).", "r²SCAN+rVV10 rough relaxations of the search, up to eight in turn, in our DFT code, 18 runs (48 atoms): 47 to 1,395 s each on 4 vCPUs (AMD EPYC 9755).", "relaxations with a learned potential, and not DFT (48 atoms): 4 s on one shared H100.", "r²SCAN+rVV10 single point in our DFT code, 7 runs (108 atoms): 25 to 150 s each on 16 vCPUs (AMD EPYC, AMD EPYC 9755, Intel Xeon 6975P-C, Intel Xeon Platinum 8259CL).", "r²SCAN+rVV10 relaxation in our DFT code, 11 runs (108 atoms): 75 to 229 s each on 16 vCPUs (AMD EPYC 9755, Intel Xeon 6975P-C, Intel Xeon Platinum 8488C).", "HSE06 single point in our DFT code (108 atoms): 13 s on one H200.", "HSE06 relaxation in our DFT code, 13 runs (108 atoms): 12 to 35 s each on one H100.", "HSE06 search for a lower electronic state in our DFT code, 6 runs (108 atoms): 34 to 54 s each on one H100.", "r²SCAN+rVV10 search for a lower electronic state in our DFT code, 8 runs (108 atoms): 285 to 2,442 s each on 16 vCPUs (AMD EPYC 9755, Intel Xeon 6975P-C).", "screened hybrid single point in our DFT code (108 atoms): 22 s on one H200.", "screened hybrid single point with a search for a lower electronic state in our DFT code, 5 runs (108 atoms): 70 to 95 s each on one H100.", "rev-vdW-DF2 single point in our DFT code (108 atoms): 21 s on 16 vCPUs (AMD EPYC).", "rev-vdW-DF2 relaxation with a search for a lower electronic state in our DFT code, 5 runs (108 atoms): 223 to 294 s each on 16 vCPUs (AMD EPYC 9755, Intel Xeon 6975P-C).", "r²SCAN+rVV10 spin–orbit single point in our DFT code (108 atoms): 10 s on one H200.", "r²SCAN+rVV10 spin–orbit single point with a search for a lower electronic state in our DFT code, 5 runs (108 atoms): 31 to 42 s each on one H100."]}